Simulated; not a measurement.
{"formula": "Zn5In2S8", "space_group": "I-4m2", "property": "piezoelectric response", "method": {"name": "r²SCAN, from the Berry phases and stresses of strained cells, the Born charges and the vibrations at Γ, at 0 K", "program": "dft", "known_error": "In our tests of r²SCAN on three crystals like wurtzite, d₃₃ was 2 to 20% from the measured one, and a soft crystal's coefficients, or those whose electrons' and atoms' parts largely cancel, can be much further off."}, "notes": ["The coefficients are the independent ones of one domain, in Voigt's notation, with x along a and y in the plane of a and b. e is for a held strain, and d for a free crystal. Both change sign in the inverted crystal.", "The remaining notes are on the crystal's structure and ground state.", "The gap in r²SCAN is typically 20 to 30% too narrow, by our tests."], "caution": "Some of these results are doubtful; see the notes after them.", "values": {"largest_longitudinal_e_C_per_m2": 0.15, "largest_longitudinal_d_pC_per_N": 1.9, "largest_shear_d_pC_per_N": 3.4, "size_of_hydrostatic_d_pC_per_N": 0.0, "largest_longitudinal_g_mV_m_per_N": 23.1, "largest_thickness_coupling_k2_percent": 0.3, "largest_shear_thickness_coupling_k2_percent": 0.5, "largest_clamped_film_e31f_C_per_m2": 0.14, "largest_harvesting_figure_GPa": 0.22, "e_C_per_m2": {"e15": 0.13, "e31": 0.14}, "d_pC_per_N": {"d15": 3.3, "d31": 1.7}, "elastic_constants_GPa": {"C11": 106, "C12": 24.6, "C13": 48.2, "C33": 83.2, "C44": 40.0, "C66": 16.8}}, "structure": {"cell": {"a": 7.689, "c": 10.97}, "sites": [["Zn", "2a", 0, 0, 0], ["Zn", "8h", 0.2386, 0.7386, 0.25], ["In", "4f", 0, 0.5, 0.0112], ["S", "8i", 0.2282, 0, 0.6255], ["S", "8i", 0.2428, 0, 0.1299]], "relaxed_in": "r²SCAN", "starting_structure": "a calculated one, made by putting other elements into a structure from the Materials Project or the Crystallography Open Database and relaxing it with the learned potential PET-OMat"}, "ground_state": {"method": "r²SCAN", "program": "dft", "energy_above_hull_meV_per_atom": 27, "magnetic_order": "none"}, "notes_on_the_results": {"notes": ["The longitudinal e is largest in size along (x, y, z) = (0.82, 0.00, 0.58), at +0.15 C/m². Of that, −0.69 comes from the electrons with the atoms held, and +0.84 from the atoms' shifts.", "A plate's most nearly longitudinal thickness vibration has a coupling k² of up to 0.3%, with the plate's normal along (x, y, z) = (0.82, 0.00, 0.57). Along it, the static permittivity with the cell held is 9.4, and the stiffness against stretching is 113 GPa. A shear thickness vibration's k² is up to 0.5%, with the normal along a. Its motion is along (x, y, z) = (0.00, 0.00, 1.00), with an e of 0.13 C/m² in size and a stiffness at zero field of 40.0 GPa. The static permittivity along that normal is 9.2.", "In a film that its substrate holds in the plane, the transverse coefficient e₃₁,f, which is the charge on its faces for a stretch in the plane, is up to 0.14 C/m² in size, with the film's normal along c. With that normal, e₃₁,f is −0.14 C/m² for a stretch along (x, y, z) = (0.00, 1.00, 0.00), against +0.14 for one across that. Of the −0.14, +0.62 comes from the electrons with the atoms held, and −0.76 from the atoms' shifts, to which the vibration at 264 cm⁻¹ (66% S and 31% Zn, by kinetic energy) gives −0.48. The harvesting figure e₃₁,f²/ε is up to 0.22 GPa, with the normal along c, where the film's relative permittivity is 9.6.", "In size, the largest longitudinal d is 1.9 pC/N, along (x, y, z) = (0.82, 0.00, 0.58). The largest voltage coefficient g of a plate with electrodes on its faces, which is d over the free crystal's permittivity, both along its normal, is 23.1 mV m/N, along (x, y, z) = (0.82, 0.00, 0.57). The largest shear coefficient of any cut is 3.4 pC/N in size, with the field along c, and the shear in the plane normal to the field. The crystal isn't polar, so an equal pressure on all sides gives no polarisation.", "The electrons' and the atoms' parts largely cancel, so e and the figures that follow from it are rough."]}, "run_times": {"this_property": ["r²SCAN DFPT Γ-point phonons, permittivity and Born charges with their ground state (15 atoms, 75 k-points, further k-points of its own for the field's response): 3.7 min on 4 vCPUs (Intel Xeon 6975P-C).", "r²SCAN single point with Berry-phase polarisation, 5 runs (15 atoms, 4×4×4 k-mesh): 10 to 16 s each on 4 vCPUs (AMD EPYC), summing to 66 s.", "Together these used 19 vCPU-minutes."]}}